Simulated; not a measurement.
{"title": "On β-ZrF₄(100) with one added ZrF₄ unit, SiHCl(CH₃)₂ hands one Cl to one Zr atom, and leaves with one of the surface's halogen atoms", "sort": "barrier of a ligand exchange", "process": "A model of a step in thermal atomic layer etching. Materials and reagents are varied systematically, so this pair needn't be a known or workable etch.", "equation": "F* + SiHCl(CH₃)₂ → Cl* + SiHF(CH₃)₂", "notation": "A star marks what is bound to the surface. Each gas is the one written molecule, though some would condense or form dimers, as those of Al and Ga do strongly.", "surface": "β-ZrF₄(100) with one added ZrF₄ unit. The reacting atom is the added Zr. It starts with 6 F as neighbours, of which 2 F are terminal. Only paths that hand the ligand to that atom were searched. A deeper search found a form 0.06 eV lower in r²SCAN+rVV10, from which no path was sought.", "series": [{"series": "On fluorides and fluorinated surfaces, SiHCl(CH₃)₂ hands one Cl to a metal atom, and leaves with one of the surface's halogen atoms", "what_changes": "the surface", "here": "β-ZrF₄(100) with one added ZrF₄ unit"}, {"series": "On surfaces of ZrF₄, SiHCl(CH₃)₂ hands one Cl to a metal atom, and leaves with one of the surface's halogen atoms", "what_changes": "the face or the site", "here": "β-ZrF₄(100) with one added ZrF₄ unit"}, {"series": "On β-ZrF₄(100) with one added ZrF₄ unit, a reagent hands one Cl to one Zr atom, and leaves with one of the surface's halogen atoms", "what_changes": "the reagent", "here": "SiHCl(CH₃)₂"}, {"series": "On β-ZrF₄(100) with one added ZrF₄ unit, a compound of Si hands one Cl to one Zr atom, and leaves with one of the surface's halogen atoms", "what_changes": "the ligands that stay", "here": "SiHCl(CH₃)₂"}], "method": {"slab": "The slab was cut from the crystal, at r²SCAN+rVV10's lattice, as a stoichiometric and nonpolar one whose ending the learned potential PET-MAD chose. Both its sides were relaxed in r²SCAN+rVV10 before its lowest atoms were held. One formula unit was then put on top, in the lowest place that the potential found, as a model of a rough surface. A search with that potential then led to a lower form of its top, which DFT confirmed and relaxed. For this record DFT relaxed all but the 54 held atoms of the slab's 165 (Zr₃₃F₁₃₂), in a periodic cell of 12.59 by 12.59 Å at 75° (1.54 nm²) that is 32.5 Å high.", "dft": "Plane-wave PAW DFT, with a cutoff of 570 eV (around which the plane waves fade out), the Γ point alone, Gaussian smearing of 0.02 eV and a dipole correction. Each gas is one molecule in a box, at the same cutoff. Structures were converged on r²SCAN+rVV10's own forces, to 0.03 eV/Å unless a doubt says otherwise, by our optimiser, in which a learned potential only chooses the next point. Each energy is then a single point with a search for lower electronic states, magnetic ones included. The values in HSE06-D3(BJ), rev-vdW-DF2, RPBE and ωB97M-V are such single points on r²SCAN+rVV10's structures, and not those methods' own minima or saddles. RPBE has no dispersion term, so can put a state that dispersion binds, as it does a large adsorbed molecule, far too high.", "search": "Paths were searched with the potential PET-MAD (PET-MAD-S 1.6, learned from r²SCAN without spin), with D3(BJ) added. From 14 choices of reacting atoms it relaxed 287 poses with the bonds half made, tried to climb from 54 of them to saddles, and drove the bonds from 20 other starts, and found 28 paths, repeats included. The choices were of these sorts: Si goes to a terminal F of the same Zr atom; Si goes to a terminal F that isn't bonded to that Zr atom; Si goes to a bridging F of the same Zr atom; Si goes to a bridging F that isn't bonded to that Zr atom. 7 of the lowest paths were then tried in the DFT run that gave the path that was first chosen. Each saddle has a negative curvature in DFT, and was followed down on both sides. A lower path, or another reaction altogether, may exist. Any barrier between the gas and the path's start wasn't searched for in DFT. Where a path's products lie above its saddle, it was ranked mostly by their energy in the potential. The potential also searched for deeper bound states, from about 30 starts in which the ligand had already passed. DFT relaxed the adsorbed complex from a given start, which came from this gas on another form of this face. DFT relaxed the deeper bound state itself from a given start, which came from this gas on another form of this face.", "zero_point_terms": "They are harmonic, from the vibrations of 18 atoms at and around the reacting bonds, with all the others held.", "warnings": "The optimiser's points go through the program's interface for dynamics, which can warn of a trajectory's energy whenever the search jumps to an unrelated structure. A real change of electronic state at a given structure shows against its single point, and is then listed as a doubt."}, "known_errors": ["This sort missed our check against the temperatures at which chlorosilanes begin to exchange Cl for F on fluoride powders, which tests only an order. Over 14 cases, the path's highest point over the free reagent in r²SCAN+rVV10 put 16 of 22 like pairs (73%) in the measured order, where the mark was 75% and chance gives 50%. No other reagent or sort of surface was tested. Si(CH₃)₄, which doesn't react, lay above SiCl₄ on 5 of the 5 fluorides that have both values, where the mark was 5 of 6. No single step's measured barrier was found.", "A search with twice the effort and another seed led DFT to a highest saddle or a product over 0.1 eV lower in 8 of 28 repeated cases (by up to 1.19 eV), and to another sort of outcome in 3. On bare oxides alone, it found a lower one in 4 of 7. A finer k-mesh changed 14 cases' energies by 0.003 eV on average (0.4% of their mean size), and by at most 0.01.", "Molecules and crystals passed our check of the changes between like cases, against measured or tabulated enthalpies, which include the vibrations that these energies lack. r²SCAN+rVV10's mean errors, with their shares of the enthalpies' mean size, were 0.17 eV (5%) for 19 sublimations of halides, 0.10 eV (9%) for 13 gaseous dimers and adducts, 0.31 eV (33%) for 9 gas reactions that each exchange two to four F for Cl (half of it from InF₃ alone) and 0.33 eV (35%) for 4 reactions that form gaseous acetylacetonates. In the first two groups its values mostly lie above the enthalpies. On r²SCAN+rVV10's structures the four shares were 4, 8, 50 and 52% in HSE06-D3(BJ); 11, 10, 39 and 46% in rev-vdW-DF2; 43, 42, 41 and 53% in RPBE; 4, 5, 35 and 24% in ωB97M-V.", "Energies are electronic ones, extrapolated to no smearing, with no zero-point, thermal or entropy terms and no spin–orbit coupling. They hold for this slab and coverage, and the slab's size wasn't varied for this case."], "doubts": ["Some of these results are doubtful; see the notes after them."], "reacting_bonds": {"site_and_mechanism": "Si goes to a terminal F of the same Zr atom", "bonds_to_form": ["Cl168–Zr161", "Si166–F164"], "bonds_to_break": ["Si166–Cl168"], "bonds_free_to_break_or_stay": ["F164–Zr161"]}, "outcome": "One saddle was found on the path. Off this path, a larger rise is the leaving molecule's desorption (with any later settling of the surface), after the exchange, from the most strongly bound state that was found. ", "values": [{"quantity": "barrier", "definition": "The energy of the saddle less that of the adsorbed complex. The path itself starts 0.27 eV above the latter, and no barrier between those two was calculated.", "eV": {"r²SCAN+rVV10": 0.86, "HSE06-D3(BJ)": 0.87, "rev-vdW-DF2": 0.77, "RPBE": 0.42, "ωB97M-V": 0.9}, "agreement": "The slab's 4 methods with dispersion span 0.13 eV, or 15% of r²SCAN+rVV10's value.", "zero_point_term_to_add_eV": {"r²SCAN+rVV10": 0.01}}, {"quantity": "saddle's energy from the gas", "definition": "The energy of the saddle less that of the reactants apart. It's negative where the saddle lies below the gas's level.", "eV": {"r²SCAN+rVV10": -0.12, "HSE06-D3(BJ)": -0.07, "rev-vdW-DF2": 0.02, "RPBE": 0.74, "ωB97M-V": -0.1}, "agreement": "The slab's 4 methods with dispersion lie on both sides of zero, and span 0.14 eV, or 117% of r²SCAN+rVV10's value. RPBE, without dispersion, has the opposite sign to r²SCAN+rVV10.", "zero_point_term_to_add_eV": {"r²SCAN+rVV10": 0.04}}, {"quantity": "reverse barrier", "definition": "The energy of the saddle less that of the path's end.", "eV": {"r²SCAN+rVV10": 0.79, "HSE06-D3(BJ)": 0.83, "rev-vdW-DF2": 0.72, "RPBE": 0.78, "ωB97M-V": 0.79}, "agreement": "The slab's 4 methods with dispersion span 0.11 eV, or 14% of r²SCAN+rVV10's value.", "zero_point_term_to_add_eV": {"r²SCAN+rVV10": -0.01}}, {"quantity": "largest rise", "definition": "Each method's own largest rise from one state to a later one, between the reactants and the products, among the path's states that it calculated. In r²SCAN+rVV10 it's from the adsorbed complex to the saddle.", "eV": {"r²SCAN+rVV10": 0.86, "HSE06-D3(BJ)": 0.87, "rev-vdW-DF2": 0.77, "RPBE": 0.74, "ωB97M-V": 0.91}, "agreement": "The slab's 4 methods with dispersion span 0.14 eV, or 16% of r²SCAN+rVV10's value.", "zero_point_term_to_add_eV": {"r²SCAN+rVV10": 0.01}}, {"quantity": "adsorption energy", "definition": "The energy of the adsorbed complex less that of the reactants apart. It's negative where the gas binds, before it reacts. The whole face wasn't searched.", "eV": {"r²SCAN+rVV10": -0.98, "HSE06-D3(BJ)": -0.94, "rev-vdW-DF2": -0.75, "RPBE": 0.32, "ωB97M-V": -1.0}, "agreement": "The slab's 4 methods with dispersion agree on the sign, and span 0.25 eV, or 26% of r²SCAN+rVV10's value. RPBE, without dispersion, has the opposite sign to r²SCAN+rVV10.", "zero_point_term_to_add_eV": {"r²SCAN+rVV10": 0.03}}, {"quantity": "reaction energy", "definition": "The energy of the products apart less that of the reactants apart. It's negative where the step releases energy. The surface after was relaxed from this path's end, and may not be in its lowest form.", "eV": {"r²SCAN+rVV10": -0.12, "HSE06-D3(BJ)": -0.1, "rev-vdW-DF2": -0.06, "RPBE": 0.04, "ωB97M-V": -0.09}, "agreement": "The slab's 4 methods with dispersion agree on the sign, and span 0.06 eV, or 50% of r²SCAN+rVV10's value. RPBE, without dispersion, has the opposite sign to r²SCAN+rVV10.", "zero_point_term_to_add_eV": {"r²SCAN+rVV10": 0.0}}, {"quantity": "reaction energy before anything leaves", "definition": "The energy of the path's end less that of the reactants apart.", "eV": {"r²SCAN+rVV10": -0.91, "HSE06-D3(BJ)": -0.9, "rev-vdW-DF2": -0.7, "RPBE": -0.03, "ωB97M-V": -0.89}, "agreement": "The slab's 4 methods with dispersion agree on the sign, and span 0.21 eV, or 23% of r²SCAN+rVV10's value.", "zero_point_term_to_add_eV": {"r²SCAN+rVV10": 0.05}}, {"quantity": "desorption energy of what leaves", "definition": "The energy of the products apart less that of the path's end. It includes the surface's relaxation afterwards, and no barrier to it was searched for.", "eV": {"r²SCAN+rVV10": 0.79, "HSE06-D3(BJ)": 0.81, "rev-vdW-DF2": 0.64, "RPBE": 0.08, "ωB97M-V": 0.81}, "agreement": "The slab's 4 methods with dispersion agree on the sign, and span 0.17 eV, or 22% of r²SCAN+rVV10's value. RPBE, without dispersion, has the same sign as r²SCAN+rVV10.", "zero_point_term_to_add_eV": {"r²SCAN+rVV10": -0.05}}, {"quantity": "reaction energy once the surface has settled", "definition": "The same equation's energy, with the surface after in the lowest form that was found for the ligand on that atom. It was relaxed by DFT, at a cutoff of 570 eV throughout, and no path to it was calculated. This record's doubts don't cover that form. It counts from the lower form of the starting surface, and not from the path's own. Any moves count from a rebuilt surface, 0.06 eV below the prepared one in r²SCAN+rVV10, in which the Zr atom has 6 F as neighbours. r²SCAN+rVV10 chose those forms, and in rev-vdW-DF2, RPBE and HSE06-D3(BJ) the path's own starting surface is lower, and in rev-vdW-DF2, RPBE and HSE06-D3(BJ) the path's own product is lower.", "eV": {"r²SCAN+rVV10": -0.14, "rev-vdW-DF2": -0.08, "RPBE": -0.01, "HSE06-D3(BJ)": -0.12, "ωB97M-V": -0.1}, "agreement": "The slab's 4 methods with dispersion agree on the sign, and span 0.06 eV, or 43% of r²SCAN+rVV10's value."}, {"quantity": "energy of the deepest bound state that was found", "definition": "From the reactants apart. DFT relaxed it from a given start. The way into it wasn't calculated. In it the exchange is done, and the molecule that is to leave is still adsorbed. It has the bonds Zr25–F164 2.25, Zr161–Cl168 2.34, F164–Si166 1.70, Si166–H167 1.48, Si166–C169 1.84 and Si166–C173 1.84 Å.", "eV": {"r²SCAN+rVV10": -1.3, "HSE06-D3(BJ)": -1.21, "rev-vdW-DF2": -0.99, "RPBE": 0.1, "ωB97M-V": -1.29}, "agreement": "The slab's 4 methods with dispersion agree on the sign, and span 0.31 eV, or 24% of r²SCAN+rVV10's value. RPBE, without dispersion, has the opposite sign to r²SCAN+rVV10."}, {"quantity": "rise from that state", "definition": "The energy of the leaving gas and the surface after the step, less that state's. It is the leaving molecule's desorption (with any later settling of the surface), after the exchange, from the most strongly bound state that was found. It matters only if the molecule reaches that state. The other values count from the path's own states.", "eV": {"r²SCAN+rVV10": 1.18, "HSE06-D3(BJ)": 1.11, "rev-vdW-DF2": 0.92, "RPBE": -0.06, "ωB97M-V": 1.2}, "agreement": "The slab's 4 methods with dispersion span 0.28 eV, or 24% of r²SCAN+rVV10's value. RPBE, without dispersion, has the opposite sign to r²SCAN+rVV10."}], "rate_constants": {"about": "log₁₀ of rates in s⁻¹ over one saddle at one site, by harmonic transition-state theory. Each takes its method's energies, and r²SCAN+rVV10's quantum vibrations of the atoms that the zero-point terms cover, with those under 50 cm⁻¹ raised to that. The spread is that of the methods with dispersion. It isn't the whole error, since tunnelling, other paths, anharmonic motion and the other atoms' entropy are left out. None is given where a barrier is too low for the theory, or from a molecule that the method binds by under 3kT. They haven't been checked against measurements, and aren't rates of growth or etching.", "tables": [{"of": "From the gas over the saddle. It's for a free site and an ideal gas at 1 Torr, and holds while adsorbed molecules mostly desorb again. None is given where they would mostly fill the site.", "rates": [{"celsius": 150, "log10_per_second": {"r²SCAN+rVV10": 0.4, "HSE06-D3(BJ)": -0.2, "rev-vdW-DF2": -1.2, "RPBE": -9.8, "ωB97M-V": 0.3}, "spread_in_decades": 1.6}, {"celsius": 250, "log10_per_second": {"r²SCAN+rVV10": 0.3, "HSE06-D3(BJ)": -0.1, "rev-vdW-DF2": -1.0, "RPBE": -7.9, "ωB97M-V": 0.2}, "spread_in_decades": 1.3}, {"celsius": 350, "log10_per_second": {"r²SCAN+rVV10": 0.3, "HSE06-D3(BJ)": -0.1, "rev-vdW-DF2": -0.8, "RPBE": -6.6, "ωB97M-V": 0.2}, "spread_in_decades": 1.1}]}, {"of": "From the adsorbed complex over the saddle. The molecule can desorb instead, so this doesn't rank gases by how readily they react.", "rates": [{"celsius": 150, "log10_per_second": {"r²SCAN+rVV10": 1.6, "HSE06-D3(BJ)": 1.5, "rev-vdW-DF2": 2.6, "RPBE": null, "ωB97M-V": 1.2}, "spread_in_decades": 1.4}, {"celsius": 250, "log10_per_second": {"r²SCAN+rVV10": 3.6, "HSE06-D3(BJ)": 3.5, "rev-vdW-DF2": 4.4, "RPBE": null, "ωB97M-V": 3.2}, "spread_in_decades": 1.2}, {"celsius": 350, "log10_per_second": {"r²SCAN+rVV10": 4.9, "HSE06-D3(BJ)": 4.8, "rev-vdW-DF2": 5.6, "RPBE": null, "ωB97M-V": 4.6}, "spread_in_decades": 1.0}]}, {"of": "Backwards from the path's end over the saddle. The molecule can desorb instead, so this doesn't rank gases by how readily they react.", "rates": [{"celsius": 150, "log10_per_second": {"r²SCAN+rVV10": 3.1, "HSE06-D3(BJ)": 2.6, "rev-vdW-DF2": 3.9, "RPBE": null, "ωB97M-V": 3.1}, "spread_in_decades": 1.3}, {"celsius": 250, "log10_per_second": {"r²SCAN+rVV10": 4.9, "HSE06-D3(BJ)": 4.5, "rev-vdW-DF2": 5.6, "RPBE": null, "ωB97M-V": 4.9}, "spread_in_decades": 1.1}, {"celsius": 350, "log10_per_second": {"r²SCAN+rVV10": 6.1, "HSE06-D3(BJ)": 5.7, "rev-vdW-DF2": 6.7, "RPBE": null, "ωB97M-V": 6.1}, "spread_in_decades": 1.0}]}]}, "states": {"about": "All of these are r²SCAN+rVV10's, unless a key names another method. An atom's number is its place in the cell, and a bonded neighbour is any atom within about 1.3 times the sum of the covalent radii, which at a saddle can be a mere contact. Energies count from the surface before the step, with any arriving gas far away. An imaginary wavenumber is from DFT's curvature along a direction that the optimiser's model gave, so its size is a lower limit. A slab's gap and edges are those of the whole thin slab at its k-points, surface states and underside included, so they aren't the material's own. Where a molecule has no bound empty level, its LUMO is a state of its box. The dipole is the whole cell's, and is positive where its positive end is on top.", "in_order": [{"state": "the surface before the step", "is": "a minimum", "lengths_Å": {"F164–Zr161": 1.88}, "bonded_neighbours_Å": {"Zr161": "F164 1.88, F162 1.89, F165 2.09, F146 2.10, F163 2.16, F141 2.16", "F164": "Zr161 1.88"}, "bader_charges_e": {"Zr161": 2.86, "F164": -0.66}, "gap_eV": {"r²SCAN+rVV10": 5.22, "HSE06-D3(BJ)": 6.74}, "band_edges_from_the_vacuum_eV": {"r²SCAN+rVV10": {"highest_filled": -10.55, "lowest_empty": -5.33}, "HSE06-D3(BJ)": {"highest_filled": -11.74, "lowest_empty": -4.99}}, "dipole_e_Å": -0.05}, {"state": "the arriving gas", "is": "a molecule of SiC₂H₇Cl", "lengths_Å": {"Si166–Cl168": 2.07}, "bonded_neighbours_Å": {"Si166": "H167 1.48, C169 1.86, C173 1.86, Cl168 2.07", "Cl168": "Si166 2.07"}, "bader_charges_e": {"Si166": 2.92, "Cl168": -0.8}, "homo_lumo_gap_eV": {"r²SCAN+rVV10": 7.35, "HSE06-D3(BJ)": 7.63}}, {"state": "the adsorbed complex", "is": "a minimum off the path, the lowest that was found with the gas whole, which may lie at another site", "energy_eV": -0.98, "lengths_Å": {"Si166–Cl168": 2.16, "Cl168–Zr25": 2.8, "Cl168–Zr32": 3.7}, "bonded_neighbours_Å": {"Zr25": "F143 1.89, F133 2.01, F124 2.05, F110 2.06, F116 2.10, F119 2.15, Cl168 2.80", "Zr32": "F150 1.89, F138 2.06, F135 2.07, F140 2.08, F111 2.09, F115 2.16, F137 2.18", "Si166": "H167 1.48, C173 1.84, C169 1.84, Cl168 2.16", "Cl168": "Si166 2.16, Zr25 2.80"}, "bader_charges_e": {"Zr25": 2.86, "Zr32": 2.9, "Si166": 2.89, "Cl168": -0.75, "sum over the atoms from the gas": 0.12}, "gap_eV": {"r²SCAN+rVV10": 3.87, "HSE06-D3(BJ)": 4.87}, "dipole_e_Å": 0.6, "other_bonds_since_the_reactants": "Zr25–Cl168 formed"}, {"state": "the path's start", "is": "a minimum", "energy_eV": -0.71, "lengths_Å": {"Cl168–Zr161": 2.77, "Si166–F164": 3.21, "Si166–Cl168": 2.14, "F164–Zr161": 1.9}}, {"state": "the saddle", "is": "a saddle", "energy_eV": -0.12, "lengths_Å": {"Cl168–Zr161": 2.5, "Si166–F164": 1.92, "Si166–Cl168": 2.51, "F164–Zr161": 2.07}, "angles_deg": {"Si166–Cl168–Zr161": 90, "F164–Zr161–Cl168": 70, "Cl168–Si166–F164": 72, "Zr161–F164–Si166": 125}, "imaginary_wavenumber_per_cm": 162, "bonded_neighbours_Å": {"Zr161": "F162 1.89, F164 2.07, F146 2.09, F165 2.14, F141 2.15, F163 2.23, Cl168 2.50", "F164": "Si166 1.92, Zr161 2.07", "Si166": "H167 1.49, C173 1.85, C169 1.85, F164 1.92, Cl168 2.51", "Cl168": "Zr161 2.50, Si166 2.51"}, "bader_charges_e": {"Zr161": 2.82, "F164": -0.81, "Si166": 2.91, "Cl168": -0.64}, "gap_eV": {"r²SCAN+rVV10": 2.7, "HSE06-D3(BJ)": 3.66}, "dipole_e_Å": 0.4}, {"state": "the path's end", "is": "a minimum", "energy_eV": -0.91, "lengths_Å": {"Cl168–Zr161": 2.37, "Si166–F164": 1.69, "Si166–Cl168": 3.46, "F164–Zr161": 2.23}, "bonded_neighbours_Å": {"Zr161": "F162 1.89, F146 2.08, F141 2.14, F165 2.17, F164 2.23, F163 2.29, Cl168 2.37", "F164": "Si166 1.69, Zr161 2.23", "Si166": "H167 1.47, F164 1.69, C173 1.84, C169 1.84", "Cl168": "Zr161 2.37"}, "bader_charges_e": {"Zr161": 2.79, "F164": -0.86, "Si166": 3.0, "Cl168": -0.6}, "gap_eV": {"r²SCAN+rVV10": 3.53, "HSE06-D3(BJ)": 4.55}, "dipole_e_Å": 0.6}, {"state": "the surface after the step", "is": "a minimum", "lengths_Å": {"Cl168–Zr161": 2.33}, "bonded_neighbours_Å": {"Zr161": "F162 1.89, F165 2.08, F146 2.09, F141 2.15, F163 2.16, Cl168 2.33", "Cl168": "Zr161 2.33"}, "bader_charges_e": {"Zr161": 2.77, "Cl168": -0.58}, "gap_eV": {"r²SCAN+rVV10": 3.54, "HSE06-D3(BJ)": 4.57}, "band_edges_from_the_vacuum_eV": {"r²SCAN+rVV10": {"highest_filled": -8.86, "lowest_empty": -5.32}, "HSE06-D3(BJ)": {"highest_filled": -9.55, "lowest_empty": -4.98}}, "dipole_e_Å": -0.04}, {"state": "the leaving gas", "is": "a molecule of SiC₂H₇F", "lengths_Å": {"Si166–F164": 1.61}, "bonded_neighbours_Å": {"F164": "Si166 1.61", "Si166": "H167 1.49, F164 1.61, C169 1.85, C173 1.85"}, "bader_charges_e": {"F164": -0.88, "Si166": 3.03}, "homo_lumo_gap_eV": {"r²SCAN+rVV10": 7.66, "HSE06-D3(BJ)": 8.0}}]}, "structures": {"about": "Positions in Å of the reacting groups and the atoms that hold them, with the vacuum along +z. The minima and saddles are r²SCAN+rVV10's. The slab is periodic in its plane, so two bonded atoms may be printed a cell apart.", "the path's start": "F141 8.09 9.62 18.62; F146 10.63 7.65 18.35; Zr161 9.63 8.71 19.84; F162 8.45 9.13 21.26; F163 10.53 10.45 18.80; F164 11.18 9.10 20.87; F165 8.27 7.12 19.24; Si166 11.61 6.50 22.70; H167 11.45 5.19 23.37; Cl168 10.07 6.34 21.22; C169 11.16 7.90 23.82; H170 11.22 8.85 23.31; H171 10.15 7.77 24.21; H172 11.85 7.91 24.67; C173 13.23 6.65 21.83; H174 13.30 7.59 21.28; H175 14.04 6.62 22.57; H176 13.38 5.83 21.13", "the saddle": "F141 8.11 9.53 18.52; F146 10.63 7.69 18.32; Zr161 9.60 8.70 19.83; F162 8.66 9.71 21.13; F163 10.56 10.43 18.81; F164 11.38 9.11 20.79; F165 8.25 7.13 19.30; Si166 11.94 8.31 22.45; H167 11.90 7.16 23.38; Cl168 10.11 6.89 21.48; C169 11.25 9.76 23.38; H170 11.51 10.71 22.91; H171 10.16 9.69 23.44; H172 11.64 9.74 24.40; C173 13.69 8.34 21.85; H174 13.95 9.23 21.29; H175 14.34 8.25 22.73; H176 13.89 7.47 21.21", "the path's end": "F141 8.04 9.65 18.72; F146 10.82 7.74 18.56; Zr161 9.59 8.77 19.89; F162 9.23 10.25 21.01; F163 10.70 10.44 18.78; F164 11.63 8.95 20.78; F165 8.37 7.23 18.99; Si166 12.57 8.33 22.04; H167 12.35 6.88 21.95; Cl168 9.29 7.27 21.70; C169 11.86 9.10 23.56; H170 11.96 10.19 23.52; H171 10.81 8.86 23.69; H172 12.41 8.76 24.44; C173 14.31 8.81 21.71; H174 14.45 9.89 21.72; H175 14.94 8.38 22.49; H176 14.65 8.42 20.75", "the deeper bound state": "Zr25 2.60 11.87 17.93; F141 8.13 9.50 18.38; F146 10.61 7.71 18.28; Zr161 9.56 8.72 19.75; F162 8.77 9.98 20.93; F163 10.69 10.32 18.84; F164 4.01 13.24 19.02; F165 8.25 7.14 19.43; Si166 4.32 13.65 20.65; H167 2.95 13.77 21.20; Cl168 10.85 7.69 21.41; C169 5.23 15.24 20.57; H170 6.21 15.12 20.10; H171 4.66 16.01 20.03; H172 5.40 15.62 21.58; C173 5.25 12.24 21.35; H174 4.71 11.30 21.24; H175 6.23 12.12 20.87; H176 5.42 12.41 22.41"}, "notes_on_the_results": {"doubts": ["In the adsorbed complex, from which the barrier counts, the gas is bonded to Zr25 and not to the reacting site. It binds there by 0.98 eV in r²SCAN+rVV10, so much of that value may be its release, and not the reaction's own barrier."]}, "run_times": ["search for a molecule's low forms with the learned potential OrbMol-v2, 2 runs (11 atoms): 16 s each on 8 vCPUs (AMD EPYC).", "search for the step's paths with the learned potential PET-MAD and D3(BJ) (176 atoms): 9,074 s on 16 vCPUs (AMD EPYC).", "r²SCAN+rVV10 relaxation, with the learned potential PET-MAD choosing the steps, 24 runs (165 to 176 atoms): 95 to 511 s each on 16 vCPUs (AMD EPYC, AMD EPYC 9755, Intel Xeon, Intel Xeon 6975P-C).", "r²SCAN+rVV10 single point, with a search for lower electronic states, 30 runs (165 to 176 atoms): 127 to 454 s each on 16 vCPUs (AMD EPYC, AMD EPYC 9755, Intel Xeon, Intel Xeon 6975P-C).", "r²SCAN+rVV10 relaxation of a molecule in the DFT code, with the learned potential PET-MAD choosing the steps, 3 runs (11 atoms): 23 to 37 s each on 8 vCPUs (AMD EPYC).", "r²SCAN+rVV10 single point of a molecule in the DFT code, with a search for lower electronic states, 5 runs (11 atoms): 29 to 39 s each on 8 vCPUs (AMD EPYC).", "r²SCAN+rVV10 search for saddles and their ends in the DFT code, with the learned potential PET-MAD choosing the steps (176 atoms): 7,430 s on 16 vCPUs (AMD EPYC).", "rev-vdW-DF2 single point of a molecule in the DFT code, with a search for lower electronic states, 4 runs (11 atoms): 20 to 28 s each on 8 vCPUs (AMD EPYC).", "RPBE single point of a molecule in the DFT code, with a search for lower electronic states, 4 runs (11 atoms): 12 to 15 s each on 8 vCPUs (AMD EPYC).", "HSE06-D3(BJ) single point of a molecule in the DFT code, with a search for lower electronic states, 4 runs (11 atoms): 26 to 35 s each on 8 vCPUs (AMD EPYC).", "ωB97M-V single point of a molecule in the DFT code, with a search for lower electronic states, 2 runs (11 atoms): 77 to 90 s each on 8 vCPUs (AMD EPYC).", "rev-vdW-DF2 single point, with a search for lower electronic states, 4 runs (165 to 176 atoms): 91 to 225 s each on 16 vCPUs (AMD EPYC, AMD EPYC 9755).", "RPBE single point, with a search for lower electronic states, 4 runs (165 to 176 atoms): 73 to 146 s each on 16 vCPUs (AMD EPYC 9755, Intel Xeon).", "HSE06-D3(BJ) single point, with a search for lower electronic states (165 atoms): 20 s on one H200.", "ωB97M-V single point, with a search for lower electronic states (165 atoms): 54 s on one H200.", "rev-vdW-DF2 single points on 4 structures in the DFT code, with a search for lower electronic states (176 atoms): 311 s on 16 vCPUs (AMD EPYC).", "RPBE single points on 4 structures in the DFT code, with a search for lower electronic states (176 atoms): 412 s on 16 vCPUs (Intel Xeon).", "HSE06-D3(BJ) single points on 4 structures in the DFT code, with a search for lower electronic states (176 atoms): 85 s on one H200.", "ωB97M-V single points on 4 structures in the DFT code, with a search for lower electronic states (176 atoms): 301 s on one H200.", "r²SCAN+rVV10 force constants by finite differences in the DFT code, 8 runs (165 to 176 atoms): 615 to 3,867 s each on 16 vCPUs (AMD EPYC, AMD EPYC 9755, Intel Xeon, Intel Xeon 6975P-C).", "r²SCAN+rVV10 force constants by finite differences in the DFT code, 2 runs (11 atoms): 236 to 246 s each on 8 vCPUs (AMD EPYC).", "search for bound states with the learned potential PET-MAD and D3(BJ), 2 runs (176 atoms): 513 to 1,616 s each on 16 vCPUs (AMD EPYC 9755, Intel Xeon).", "r²SCAN+rVV10 search for a saddle and its ends in the DFT code, with the learned potential PET-MAD choosing the steps (176 atoms): 1,432 s on 16 vCPUs (AMD EPYC 9755).", "rev-vdW-DF2 single points on 3 structures in the DFT code, with a search for lower electronic states (176 atoms): 628 s on 16 vCPUs (AMD EPYC 9755).", "RPBE single points on 3 structures in the DFT code, with a search for lower electronic states (176 atoms): 528 s on 16 vCPUs (AMD EPYC 9755).", "HSE06-D3(BJ) single points on 3 structures in the DFT code, with a search for lower electronic states (176 atoms): 96 s on one H100.", "ωB97M-V single points on 3 structures in the DFT code, with a search for lower electronic states (176 atoms): 249 s on one H100.", "HSE06-D3(BJ) single point, with a search for lower electronic states, 3 runs (165 to 176 atoms): 23 to 35 s each on one H100.", "ωB97M-V single point, with a search for lower electronic states, 3 runs (165 to 176 atoms): 79 to 101 s each on one H100.", "search for low forms with the learned potential PET-MAD and D3(BJ), 3 runs (160 to 165 atoms): 2,609 to 4,687 s each on 16 vCPUs (AMD EPYC, Intel Xeon).", "search for low forms with the learned potential PET-MAD and D3(BJ) (165 atoms): 3,458 s on 32 vCPUs (AMD EPYC).", "r²SCAN+rVV10 relaxation of a molecule in the DFT code, with the learned potential OrbMol-v2 choosing the steps, 2 runs (11 atoms): 19 to 21 s each on 16 vCPUs (AMD EPYC).", "a run of the DFT code that needed more memory, 2 runs (11 atoms): 24 to 42 s each on 8 vCPUs (AMD EPYC).", "ωB97M-V single point of a molecule in the DFT code, with a search for lower electronic states (11 atoms): 19 s on one H100.", "ωB97M-V single point of a molecule in the DFT code, with a search for lower electronic states (11 atoms): 17 s on one H200."]}